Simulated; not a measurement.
{"formula": "Li3(NH3)12AsSe4", "space_group": "I-43m", "property": "orbital make-up of the electronic states", "method": {"name": "r²SCAN+rVV10, with Löwdin's projections of the states", "program": "our DFT code", "known_error": "In our tests on 61 crystals, our DFT code and VASP agreed within 0.05 eV on a centre and 1 point on a share nine times in ten, but another choice of orbitals often changes a share by 10 to 60% of itself, and typically moves a centre by 0.1 eV, or by 0.3 for an early metal's d and 0.7 for a metal's p."}, "notes": ["Our DFT code projects the states on free atoms' orbitals, made orthogonal by Löwdin's method, and our own script averages over energy, so counts and shares are approximate.", "A shell's centre is the mean energy of the middle 80% of its filled states, over all its element's atoms, and its marks are the means around their 10% and 90% points. Its count includes its share of the bonds, so a formally empty shell has one too.", "Energies are from the valence-band top, and states are counted down to −12 eV, or −17 for As 4s. A shell may have gaps between its marks, so its centre is a mean and needn't be a level. Weight in a distant band can pull a mark far out, and the centre too.", "The shares of the highest filled and the lowest empty state are means over any states that are degenerate with them. Those within 0.3 eV can differ, since a flatter band nearby can outweigh that state.", "The rest of the states lies in shells that aren't named, such as most elements' outer s, or in no orbital, as between the atoms. Most metals' empty p shells aren't projected on, so their neighbours' counts and shares take in part of that weight.", "These states are calculated without spin–orbit coupling, which would split Se 4p.", "The remaining notes are on the crystal's structure and ground state.", "In a crystal of molecules, the gap in r²SCAN+rVV10 was typically 35 to 45% narrower than by G₀W₀ in our tests."], "caution": "Some of these results are doubtful; see the notes after them.", "values": {"filled_shells": {"As 4s": {"electrons_per_atom": 1.5, "centre_eV": -11.97, "lower_mark_eV": -14.2, "upper_mark_eV": -8.2}, "As 4p": {"electrons_per_atom": 2.9, "centre_eV": -5.32, "lower_mark_eV": -11.7, "upper_mark_eV": -3.0}, "N 2p": {"electrons_per_atom": 4.4, "centre_eV": -5.58, "lower_mark_eV": -7.7, "upper_mark_eV": -2.6}, "H 1s": {"electrons_per_atom": 0.5, "centre_eV": -7.22, "lower_mark_eV": -7.8, "upper_mark_eV": -6.1}, "Se 4p": {"electrons_per_atom": 4.7, "centre_eV": -0.87, "lower_mark_eV": -3.8, "upper_mark_eV": 0.0}}, "shares_within_0.3_eV_of_the_valence_band_top_percent": {"Se 4p": 96, "N 2p": 2, "H 1s": 1, "the rest": 1}, "shares_within_0.3_eV_of_the_conduction_band_bottom_percent": {"Se 4p": 61, "As 4s": 23, "H 1s": 5, "N 2p": 4, "the rest": 7}, "shares_of_the_highest_filled_state_percent": {"Se 4p": 96, "N 2p": 2, "H 1s": 1, "the rest": 1}, "shares_of_the_lowest_empty_state_percent": {"Se 4p": 59, "As 4s": 22, "H 1s": 7, "N 2p": 5, "the rest": 6}}, "structure": {"cell": {"a": 10.242}, "sites": [["Li", "6b", 0, 0.5, 0.5], ["As", "2a", 0, 0, 0], ["N", "24g", 0.1203, 0.1203, 0.3867], ["H", "24g", 0.0918, 0.0918, 0.2954], ["H", "48h", 0.1081, 0.2188, 0.3892], ["Se", "8c", 0.3692, 0.3692, 0.3692]], "relaxed_in": "r²SCAN+rVV10", "starting_structure": "a calculated one from the Materials Project"}, "ground_state": {"method": "r²SCAN+rVV10", "program": "our DFT code", "energy_above_hull_meV_per_atom": 0, "magnetic_order": "none"}, "notes_on_the_results": {"notes": ["What a shell has below the lowest energy that is counted, as in the 2s bands of N, O and F, is left out, so its count can be short. That limit may run through a band here, so the marks and centres of As 4p may depend on it."]}, "run_times": {"this_property": ["Our DFT code, r²SCAN+rVV10 single point with density of states (56 atoms, 4×4×4 k-mesh, 8×8×8 k-mesh for the density of states): 63 s on 16 vCPUs (AMD EPYC)."]}}